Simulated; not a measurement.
{"formula": "Ca2Rh4AuSb3", "space_group": "P-4m2", "property": "Mössbauer parameters", "of": {"nucleus": "121Sb"}, "method": {"name": "r²SCAN", "program": "dft", "known_error": "In our tests its isomer shifts missed 16 measured ones by 0.5 mm/s on average, and its quadrupole couplings missed 83 measured ones of various elements, three of them Sb's, by 10% in the median."}, "notes": ["The parameters are for atoms at rest. Velocities are for the γ ray of 37.13 keV. The coupling is eQVzz, for the ground level's tabulated quadrupole moment Q of −543 mb (Stone, IAEA, INDC(NDS)-0833, 2021). A site's number counts its element's sites in the structure's order.", "The isomer shift is against InSb, from the density at the nucleus by a straight line that is fitted to the measured shifts of 16 sites. In our tests that line put InSb itself at +0.47 mm/s, and not at zero. How well it ranks similar crystals hasn't been tested.", "Spin–orbit coupling is left out, which can move the gradients at and beside Au and Sb. In our tests it moved some heavy elements' by next to nothing, and Bi's in Bi₂Se₃ by over half."], "values": {"sites": {"Sb1": {"isomer_shift_mm_per_s": 0.95, "quadrupole_coupling_mm_per_s": 5.34, "Vzz_1e21_V_per_m2": -12.2, "asymmetry": 0, "Vzz_axis": "along c"}, "Sb2": {"isomer_shift_mm_per_s": 2.06, "quadrupole_coupling_mm_per_s": 5.23, "Vzz_1e21_V_per_m2": -11.9, "asymmetry": 0.2, "Vzz_axis": "along c (towards a neighbouring Rh)"}}, "mean_isomer_shift_mm_per_s": 1.69}, "structure": {"cell": {"a": 4.327, "c": 11.038}, "sites": [["Ca", "2g", 0, 0.5, 0.2621], ["Rh", "1a", 0, 0, 0], ["Rh", "1b", 0.5, 0.5, 0], ["Rh", "2g", 0, 0.5, 0.6399], ["Au", "1c", 0.5, 0.5, 0.5], ["Sb", "1d", 0, 0, 0.5], ["Sb", "2g", 0, 0.5, 0.8674]], "relaxed_in": "r²SCAN", "starting_structure": "a calculated one from the Alexandria database"}, "ground_state": {"method": "r²SCAN", "program": "dft", "energy_above_hull_meV_per_atom": 76, "magnetic_order": "none"}, "notes_on_the_results": {"notes": ["By Löwdin's projections, Sb1's valence shell holds 1.59 s and 3.50 p electrons, of which the p orbital along the axis of Vzz holds 1.22 electrons, and the two across it 1.14 each on average; Sb2's valence shell holds 1.52 s and 3.46 p electrons, of which the p orbital along the axis of Vzz holds 1.17 electrons, and the two across it 1.15 each on average. These counts move charge from anions to cations, so they compare only between sites with like neighbours, and to about 0.03 electron. In our tests an imbalance of under 0.2 electron followed the gradient poorly. In a few test crystals an s electron was worth about −19 mm/s of shift, and a p electron +1."]}, "run_times": {"this_property": ["r²SCAN single point with electric field gradients, 2 runs (10 atoms): 17 s (968 k-points) and 26 s (1,960 k-points) on 16 vCPUs (AMD EPYC).", "r²SCAN single point (10 atoms, 432 k-points): 79 s on 4 vCPUs (Intel Xeon).", "Together these used 17 vCPU-minutes."]}}